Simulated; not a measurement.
{"what": "The least recoil energy that knocks Si off a surface, as in sputtering and in the ion step of plasma atomic layer etching", "surface": "bare Si(100), with buckled dimers (p(2×2)), then modified (added Cl: 16 in the cell, or 13.5 per nm²)", "kick": "It's given to the Si atom, and not to the ligands that hang on it, along the outward normal.", "series": "Other records change the material, its ending, the modifier, its coverage, the kicked atoms or the angle.", "method": "Born–Oppenheimer molecular dynamics in plane-wave PAW DFT, with r²SCAN in VASP, a cutoff of 400 eV and no dipole correction. It has a shifted 2×2 mesh, Gaussian smearing of 0.08 eV, whose free energy it follows, and the PAW files Cl, H and Si.", "search": "The kicked atoms are given one common velocity, and the rest start still, at 0 K. Velocity Verlet moves them on VASP's forces, with no thermostat and a time step that keeps each move under about 0.1 Å. As bonds stretch, the electrons are solved again from spin-polarised starts, and a lower state is taken. A trial near the threshold then goes back to about where that state became the lower. The energy that it still gains is added to the outward motion of the kicked atoms and their ligands. A trial ends once the leading atom has turned back, or has come clear, with whatever it carries, by 2.5 Å more than the covalent radii's sum and at least 4 Å, or by 0.8 Å less once it's over the whole slab and pulled by under 0.2 eV/Å. One that does neither in 1.6 ps or 700 steps, or that nears the slab's next image, counts as not leaving. One that is clear counts as leaving if it has energy to spare. That is its kinetic energy along the normal, less the binding that remains and the numerical drift of the total energy, of which a hot molecule, or one with atoms that weren't kicked, is charged only its rise's share. The binding comes from the slab and the fragment calculated apart, each neutral and as it stands. Kicks are tried until one that takes it off and one that doesn't lie within 6%. That assumes that a stronger kick never does less, which can fail where the atom runs into others or can take them with it.", "limits": "This is one site and one direction, and counts only the first flight. What leaves is taken to be neutral, and the electrons stay in their lowest state that was found. Their total spin is free to change, which a real flight may be too quick for, and would then cost more. There are no vibrations, which would spread the threshold, and no spin–orbit coupling, which would lower it for a heavy open-shell atom. It isn't the ion energy at which sputtering begins, since an ion passes on only part of its energy, and that has to be turned outwards.", "check_against_measurements": "Three thresholds in r²SCAN were checked against electron-beam damage. A threshold's largest part is the energy to free an atom, which was checked by 24 elements' cohesive energies, without zero-point or spin–orbit terms. In r²SCAN those are a mean of 0.36 eV (6%) off, and the differences between elements 0.51 eV (25%), of which 94% have the right sign. The three thresholds meet the marks that were set beforehand, but those differences miss theirs, of 20%, so a comparison between elemental solids is rough. Si's own cohesive energy is 4.67 eV, 0.2% over its sublimation enthalpy at 298 K (CODATA, 1989). Its bonds to other elements weren't checked.", "slab": "Cl₁₆H₁₆Si₅₆, over 118 Å². The slab was cut from the bulk crystal, with 7 atomic layers and an H-capped back. The lowest 2 layers and their H are held. Of the surface before its modification: The p(2×2) buckling stands in for the real face's closely related c(4×2). The modified layer is the lowest, in r²SCAN+rVV10 in our DFT code, of those that learned potentials proposed after 16,588 trial structures. A plasma leaves a layer that is less ordered, and often thicker. Its lattice is r²SCAN+rVV10's, from our DFT code. Its free atoms were relaxed in r²SCAN in VASP, to a largest force of 0.04 eV/Å.", "threshold_in_r²SCAN": {"no_threshold": "The search was stopped unfinished, for want of computing time. A kick of 12.42 eV took the Si off, as SiCl₃. The threshold may be much lower."}, "the_kicked_atoms": {"about": "In r²SCAN, before the kick. Bonds are judged by distance, up to 1.25 times the covalent radii's sum, but none is counted between a compound's cations, and only one for an H on a non-metal. Bader's charges scatter by about 0.1 e between like atoms, and divide a bond between the host's own atoms unreliably.", "kicked_mass_Da": 28.1, "depth_of_the_Si_under_the_highest_atom_Å": 2.91, "bonds_to_the_rest_Å": {"Si–Si": [2.39], "Si–Cl": [2.03, 2.04, 2.04]}, "in_the_way": "Going straight, a kicked Si would pass 1.75 Å from Cl 72. They're 2.03 Å apart at rest, and their covalent radii sum to 2.13. That atom is carried off too.", "Bader_charges_e": {"the_kicked_Si": 2.13, "mean_of_the_atoms_that_hold_it": {"Cl": -0.72, "Si": 0.2}}, "the_slab's_gap_on_these_k_points_eV": 1.84}, "frozen_removal_energy": {"about": "The energy to take the kicked atoms far away with every atom frozen, theirs and the slab's, as single points on the r²SCAN structure. The slab and the free atoms are each neutral, and each the lowest that a few starting spins led to. The other methods start from r²SCAN's electronic states, and only rVV10 has long-range dispersion. Nothing relaxes, so it's more than a desorption energy.", "eV": {"r²SCAN": 12.55, "r²SCAN+rVV10": 12.68, "PBEsol": 12.62, "RPBE": 11.39, "HSE06": 12.84}, "the_methods": "agree that it costs energy", "spread_eV": 1.46, "spread_%_of_r²SCAN's": 11.6, "moments_in_r²SCAN_μB": {"free Si": 2, "the slab that is left": 2.0}}, "trials_in_r²SCAN": [{"kick_eV": 12.42, "outcome": "SiCl₃ leaves, and is so stretched that it may come apart", "after_fs": 250, "steps_calculated": 106, "highest_rise_of_its_centre_with_any_ligands_still_near_it_Å": 4.27, "kinetic_energy_along_the_normal_eV": 1.72, "binding_that_remains_eV": 0.34, "spare_eV": 1.37, "gained_by_changes_of_spin_state_eV": 0.14, "drift_of_the_total_energy_%_of_the_kick": 0.2}, {"kick_eV": 13.82, "outcome": "SiCl₃ leaves", "after_fs": 196, "steps_calculated": 95, "highest_rise_of_its_centre_with_any_ligands_still_near_it_Å": 3.58, "kinetic_energy_along_the_normal_eV": 2.01, "binding_that_remains_eV": 0.58, "spare_eV": 1.39, "gained_by_changes_of_spin_state_eV": 0.14, "drift_of_the_total_energy_%_of_the_kick": 0.5}, {"kick_eV": 14.58, "outcome": "SiCl₃ leaves, and is so stretched that it may come apart", "after_fs": 194, "steps_calculated": 100, "highest_rise_of_its_centre_with_any_ligands_still_near_it_Å": 4.08, "kinetic_energy_along_the_normal_eV": 2.21, "binding_that_remains_eV": 0.24, "spare_eV": 1.96, "gained_by_changes_of_spin_state_eV": 0.14, "drift_of_the_total_energy_%_of_the_kick": 0.1}, {"kick_eV": 15.38, "outcome": "Si leaves", "after_fs": 115, "steps_calculated": 70, "highest_rise_of_its_centre_with_any_ligands_still_near_it_Å": 2.68, "kinetic_energy_along_the_normal_eV": 0.78, "binding_that_remains_eV": 0.21, "spare_eV": 0.52, "gained_by_changes_of_spin_state_eV": 0.14, "drift_of_the_total_energy_%_of_the_kick": 0.3}, {"kick_eV": 17.87, "outcome": "Si leaves", "after_fs": 76, "steps_calculated": 67, "highest_rise_of_its_centre_with_any_ligands_still_near_it_Å": 5.65, "kinetic_energy_along_the_normal_eV": 3.97, "binding_that_remains_eV": 0.42, "spare_eV": 3.51, "gained_by_changes_of_spin_state_eV": 0.16, "drift_of_the_total_energy_%_of_the_kick": 0.3}], "tests_of_the_method": {"The frozen removal energy in r²SCAN on a Γ-centred 3×3 mesh": {"eV": 12.55, "difference_eV": 0.0, "difference_%": 0.0}}, "structure": {"about": "In Å, with atoms counted from 0.", "cell": [[10.872, 0.0, 0.0], [0.0, 10.872, 0.0], [0.0, 0.0, 28.7]], "symbols": ["Si", "Si", "Si", "Si", "Si", "Si", "Si", "Si", "Si", "Si", "Si", "Si", "Si", "Si", "Si", "Si", "H", "H", "H", "H", "H", "H", "H", "H", "H", "H", "H", "H", "H", "H", "H", "H", "Si", "Si", "Si", "Si", "Si", "Si", "Si", "Si", "Si", "Si", "Si", "Si", "Si", "Si", "Si", "Si", "Si", "Si", "Si", "Si", "Si", "Si", "Si", "Si", "Si", "Si", "Si", "Si", "Si", "Si", "Si", "Si", "Si", "Si", "Si", "Si", "Si", "Si", "Si", "Si", "Cl", "Cl", "Cl", "Cl", "Cl", "Cl", "Cl", "Cl", "Cl", "Cl", "Cl", "Cl", "Cl", "Cl", "Cl", "Cl"], "positions": [[5.436, 5.436, 2.928], [8.154, 8.154, 2.928], [5.436, 0.0, 2.928], [8.154, 2.718, 2.928], [0.0, 5.436, 2.928], [2.718, 8.154, 2.928], [0.0, 0.0, 2.928], [2.718, 2.718, 2.928], [9.513, 6.795, 4.287], [1.359, 9.513, 4.287], [9.513, 1.359, 4.287], [1.359, 4.077, 4.287], [4.077, 6.795, 4.287], [6.795, 9.513, 4.287], [4.077, 1.359, 4.287], [6.795, 4.077, 4.287], [4.622, 4.638, 2.007], [6.25, 6.233, 2.007], [7.356, 7.339, 2.007], [8.951, 8.968, 2.007], [4.644, 10.056, 2.0], [6.227, 0.815, 2.0], [7.338, 1.927, 2.0], [8.969, 3.509, 2.0], [0.791, 6.251, 2.0], [10.08, 4.62, 2.0], [3.533, 8.945, 2.0], [1.903, 7.362, 2.0], [0.814, 0.798, 2.007], [10.057, 10.074, 2.007], [1.92, 1.904, 2.007], [3.515, 3.532, 2.007], [8.167, 5.422, 5.667], [0.023, 8.121, 5.653], [8.154, 0.011, 5.691], [10.83, 2.761, 5.598], [1.318, 6.771, 7.115], [4.09, 9.499, 6.924], [1.306, 1.413, 6.897], [4.109, 4.044, 6.994], [-0.012, 5.363, 8.549], [2.764, 8.177, 8.346], [0.039, 0.021, 8.285], [2.698, 2.68, 8.286], [4.133, 6.793, 9.634], [6.797, 9.457, 9.633], [3.562, 0.855, 9.465], [7.237, 4.643, 9.602], [2.824, 5.454, 11.028], [5.76, 7.831, 10.945], [0.815, 1.909, 13.483], [2.221, 0.525, 14.811], [13.576, 0.014, 5.624], [5.468, 2.694, 5.653], [13.578, -5.436, 5.692], [16.295, -2.706, 5.568], [6.818, 1.399, 7.114], [9.534, 4.055, 7.074], [6.758, -4.039, 6.906], [9.547, -1.391, 6.994], [5.412, -0.046, 8.345], [8.227, 2.73, 8.549], [5.472, -5.425, 8.279], [8.144, -2.754, 8.28], [9.641, 1.253, 9.822], [12.337, 3.95, 9.822], [8.946, -4.519, 9.603], [12.734, -0.844, 9.466], [8.137, -0.107, 11.027], [11.04, 2.551, 11.233], [7.436, -4.718, 11.428], [7.708, -4.994, 13.787], [6.466, -3.759, 14.815], [12.182, -1.049, 11.441], [1.887, -1.473, 14.647], [7.24, -6.889, 14.367], [7.009, 1.226, 12.101], [1.492, 6.584, 12.098], [4.21, 0.904, 14.653], [8.954, -1.466, 12.34], [4.18, 4.636, 12.345], [4.809, 8.786, 12.505], [3.771, 1.407, 11.44], [9.65, 3.938, 11.938], [1.354, 3.735, 14.26], [9.865, 1.347, 14.255], [1.654, 1.072, 16.693], [9.6, -4.52, 14.369]], "held_atoms": [0, 1, 2, 3, 4, 5, 6, 7, 8, 9, 10, 11, 12, 13, 14, 15, 16, 17, 18, 19, 20, 21, 22, 23, 24, 25, 26, 27, 28, 29, 30, 31], "kicked_atoms": [71], "direction_of_the_kick": [0, 0, 1], "moves_of_over_0.2_Å_by_the_end_of_the_trial_at_12.42_eV": {"Si 47": [-0.18, -0.15, -0.12], "Si 50": [-0.03, 0.03, 0.23], "Si 66": [0.15, 0.18, -0.12], "Si 70": [0.13, -0.13, -0.31], "Si 71": [-0.69, -0.35, 4.07], "Cl 72": [0.04, -0.28, 4.32], "Cl 75": [-0.91, -0.56, 4.38], "Cl 81": [0.63, -0.63, 0.52], "Cl 83": [-0.06, 0.06, 0.18], "Cl 84": [-0.06, 0.04, 0.23], "Cl 85": [-0.04, 0.05, 0.23], "Cl 87": [1.12, 1.41, 4.09]}}, "run_times": ["r²SCAN relaxation in VASP (88 atoms): 385 s on 32 vCPUs (AMD EPYC).", "single point in VASP (r²SCAN), 9 runs (84 to 88 atoms): 141 to 3,177 s each on 32 vCPUs (AMD EPYC, Intel Xeon).", "single points of a free atom or molecule in VASP, in several spin states (r²SCAN), 4 runs (1 to 4 atoms): 33 to 224 s each on 16 vCPUs (AMD EPYC, Intel Xeon).", "a leg of a r²SCAN trajectory in VASP, 27 runs (88 atoms): 1,907 to 12,420 s each on 32 vCPUs (AMD EPYC, Intel Xeon).", "single points in VASP (r²SCAN, r²SCAN+rVV10, PBEsol, RPBE), 2 runs (87 to 88 atoms): 177 to 330 s each on 32 vCPUs (AMD EPYC, Intel Xeon).", "single points of a free atom or molecule in VASP, in several spin states (r²SCAN, r²SCAN+rVV10, PBEsol, RPBE) (1 atoms): 51 s on 16 vCPUs (AMD EPYC).", "r²SCAN single point in VASP, with Bader's charges by critic2 (88 atoms): 115 s on 32 vCPUs (AMD EPYC).", "single points in VASP (r²SCAN, HSE06), 2 runs (87 to 88 atoms): 1,157 to 3,114 s each on 32 vCPUs (AMD EPYC, Intel Xeon).", "single points of a free atom or molecule in VASP, in several spin states (r²SCAN, HSE06) (1 atoms): 46 s on 16 vCPUs (AMD EPYC)."]}